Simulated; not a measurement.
{"formula": "NaLiZn3O4", "space_group": "Cm", "property": "band gap under pressure", "method": {"name": "r²SCAN, from cells of slightly less and more volume with the shape and atoms relaxed, at 0 K", "program": "dft", "known_error": "In our tests of r²SCAN on nine mostly stiff crystals without moments, the gap's dE/d ln V was on average 1.0 eV from the measured one and its dE/dP 7 meV per GPa, though a soft crystal's error per GPa can be many times that."}, "notes": ["The remaining notes are on the crystal's structure and ground state.", "The gap of an oxide of Zn, Cd, In or tetravalent Sn in r²SCAN is often half the real one."], "structure": {"cell": {"a": 10.707, "b": 3.242, "c": 7.788, "beta": 130.87}, "sites": [["Na", "2a", 0, 0, 0], ["Li", "2a", 0.4339, 0, 0.6472], ["Zn", "2a", 0.1682, 0, 0.8072], ["Zn", "2a", 0.7015, 0, 0.4865], ["Zn", "2a", 0.8796, 0, 0.2458], ["O", "2a", 0.2722, 0, 0.6814], ["O", "2a", 0.4758, 0, 0.2124], ["O", "2a", 0.6535, 0, 0.9393], ["O", "2a", 0.9025, 0, 0.5111]], "relaxed_in": "r²SCAN", "starting_structure": "a calculated one, made by putting other elements into a structure from the Materials Project or the Crystallography Open Database and relaxing it with the learned potential PET-OMat"}, "values": {"gap_slope_with_pressure_meV_per_GPa": 28.9, "gap_slope_with_log_volume_eV": -2.73, "least_direct_gap_slope_with_log_volume_eV": -2.73, "hydrostatic_bulk_modulus_GPa": 94.4}, "ground_state": {"method": "r²SCAN", "program": "dft", "energy_above_hull_meV_per_atom": 10, "band_gap_eV": 1.94, "magnetic_order": "none"}, "notes_on_the_results": {"notes": ["With 2% less and more volume (steps of 0.02 in ln V), and the shape and atoms relaxed, the pressure changes by +1.97 and −1.80 GPa, which is a bulk modulus of 94.4 GPa. Each 1% of volume changes a by 0.33%, b by 0.36% and c by 0.29%, and the angles too.", "The r²SCAN gap changes by +55 meV when squeezed and by −54 meV when stretched, so dE/d ln V is −2.73 eV and dE/dP is 28.9 meV per GPa.", "The gap stays direct, so the least direct gap has nearly the same slope."]}, "run_times": {"this_property": ["r²SCAN relaxation in a fixed cell, 7 runs (9 atoms, 375 k-points): from 7 s (2 steps) to 29 s (5 steps) on 16 vCPUs (Intel Xeon), summing to 2.5 min.", "r²SCAN single point with band energies, 3 runs (9 atoms, 108 k-points, bands at 83 k-points): 20 to 22 s each on 4 vCPUs (Intel Xeon), summing to 63 s.", "Together these used 44 vCPU-minutes."]}}